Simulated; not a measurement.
{"formula": "BiSc2OsO8", "space_group": "Cmmm", "property": "magnetic ground state among collinear orders", "method": {"name": "r²SCAN", "program": "dft", "known_error": "On insulators without a U in our tests, it told rightly whether a magnet has a net moment or is an antiferromagnet in 124 of 135, missed measured ordered moments by 0.4 μB on average, and gave an order to 9 of 22 that really have none. Its competing phases and elements may have used any of our builds. Put on one zero, their energies agreed within 0.13 meV per atom in nine of ten, but about one magnetic run in fifty ended in another state."}, "notes": ["The moments are spins alone, and a site's is that within a sphere whose radius is about 0.4 of its atom's shortest bond. That holds only a third to three quarters of a 4d or 5d ion's spin.", "A label such as O2 counts that element's sites, in the structure's order.", "The values with spin–orbit coupling rest on a further run, with no atom moved and the spins started along c. All the others leave it out.", "The magnetic orders were compared without spin–orbit coupling, which is strong on Os, and can change which is lowest."], "caution": "Some of these results are doubtful; see the notes after them.", "structure": {"cell": {"a": 6.715, "b": 6.807, "c": 6.479}, "sites": [["Bi", "2a", 0, 0, 0], ["Sc", "4l", 0, 0.5, 0.2505], ["Os", "2d", 0, 0, 0.5], ["O", "4g", 0.3152, 0, 0], ["O", "4h", 0.2815, 0, 0.5], ["O", "8n", 0, 0.1904, 0.2763]], "relaxed_in": "r²SCAN", "starting_structure": "a calculated one from the Alexandria database"}, "values": {"magnetic_order": "antiferromagnetic", "kind_of_order_is_decided_in_this_method": true, "net_moment_μB_per_formula_unit": 0.0, "site_moments_μB": {"Os": [0.47, -0.47], "O2": [0.04, -0.04], "O3": [0.04, -0.04]}, "with_spin_orbit": {"sizes_of_spin_moments_μB": {"Os": 0.42}}, "without_it_on_the_same_k_points": {"sizes_of_spin_moments_μB": {"Os": 0.47}}, "list_of_orders": [{"order": "spins opposed in all of the Os–Os pairs at 4.78 Å and none at 6.49 Å", "energy_meV_per_magnetic_atom": -5.8}, {"order": "the ground state's order (spins opposed in all of the Os–Os pairs at 4.78 Å and all at 6.49 Å)", "energy_meV_per_magnetic_atom": -4.1}, {"order": "spins opposed in half of the Os–Os pairs at 4.78 Å and all at 6.49 Å", "energy_meV_per_magnetic_atom": -3.0}, {"order": "spins opposed in none of the Os–Os pairs at 4.78 Å and all at 6.49 Å", "energy_meV_per_magnetic_atom": -0.6}, {"order": "parallel spins", "energy_meV_per_magnetic_atom": 0}]}, "ground_state": {"method": "r²SCAN", "program": "dft", "energy_above_hull_meV_per_atom": 56}, "notes_on_the_results": {"notes": ["By their coarse meshes of k-points, the list's energies can be several meV off.", "Spins are opposed in all of the Os–Os pairs at 4.78 Å and in all at 6.48 Å.", "This is the lowest state found from seven collinear starts. The list's distances and energies, per Os, are from rougher runs with fewer k-points, on the structure relaxed from parallel spins. With the two compared states relaxed and with the full k-points, this state lies 10.4 meV per Os below parallel spins. The order that is lowest in the list has no final run to set against this one, so the pattern of the opposed spins is in doubt. The list leaves out further states, from −0.3 up.", "Without a U, the gap in r²SCAN of a compound with moments on an open d shell can be several times too narrow."]}}